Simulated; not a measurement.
{"formula": "NaPbB5O9", "space_group": "P2_1/c", "property": "band gap", "method": {"name": "HSE06, without phonons or spin–orbit coupling, but for the values that name the coupling", "program": "dft", "known_error": "In our tests on 56 compounds of Tl, Pb or Bi, HSE06 without spin–orbit coupling missed the measured gap by 0.5 eV on average, and was usually too wide."}, "notes": ["The change that spin–orbit coupling makes to the gap is from HSE06 made self-consistent with it.", "HSE06's band edges weren't searched for again with the coupling, so its gap with that may really be narrower.", "In our tests on 16 gaps under 4 eV, HSE06 with the coupling was 0.2 eV narrower than measured on average, and it can be 1 eV narrower in an ionic crystal.", "Coordinates of k are in the reciprocal axes of the conventional cell."], "caution": "The crystal's structure or ground state is in some doubt; see the notes after the results.", "values": {"band_gap_eV": 5.95, "gap_type": "direct", "valence_top_at": "Γ", "conduction_bottom_at": "Γ", "least_direct_gap_eV": 5.95, "band_gap_with_spin_orbit_eV": 5.52, "gap_type_with_spin_orbit": "indirect, but nearly direct", "least_direct_gap_with_spin_orbit_eV": 5.55}, "structure": {"cell": {"a": 6.525, "b": 13.067, "c": 8.594, "beta": 104.74}, "sites": [["Na", "4e", 0.0351, 0.0886, 0.3704], ["Pb", "4e", 0.4107, 0.7112, 0.4442], ["B", "4e", 0.0449, 0.1516, 0.8535], ["B", "4e", 0.0806, 0.2455, 0.1178], ["B", "4e", 0.2934, 0.5516, 0.7538], ["B", "4e", 0.3349, 0.1129, 0.7257], ["B", "4e", 0.4105, 0.562, 0.1314], ["O", "4e", 0.0044, 0.6733, 0.4933], ["O", "4e", 0.0107, 0.7436, 0.7556], ["O", "4e", 0.0828, 0.5636, 0.7211], ["O", "4e", 0.2463, 0.1934, 0.6024], ["O", "4e", 0.267, 0.1287, 0.8706], ["O", "4e", 0.2722, 0.0139, 0.6492], ["O", "4e", 0.3334, 0.6526, 0.0731], ["O", "4e", 0.3715, 0.0426, 0.3181], ["O", "4e", 0.4309, 0.6264, 0.7312]], "relaxed_in": "r²SCAN", "starting_structure": "a measured one from the Crystallography Open Database"}, "ground_state": {"method": "r²SCAN", "program": "dft", "energy_above_hull_meV_per_atom": 0, "band_gap_eV": 5.08, "band_gap_with_spin_orbit_eV": 4.65, "magnetic_order": "none"}, "notes_on_the_results": {"notes": ["The valence bands are as high at a point near k = (0, 0, 0.33), to within 0.01 eV.", "The remaining notes are on the crystal's structure and ground state.", "The ground state's band edges weren't searched for again with spin–orbit coupling, so its gap with that may be too wide."]}, "run_times": {"this_property": ["HSE06 single point with band energies (64 atoms, 8 k-points, bands at 5 k-points): 31 s on 32 vCPUs (AMD EPYC).", "HSE06 single point with band energies (64 atoms, 6 k-points, bands at 2 k-points): 29 s on 16 vCPUs (AMD EPYC).", "HSE06+SOC single point with band energies (64 atoms, 6 k-points, bands at 2 k-points): 2.9 min on 32 vCPUs (AMD EPYC).", "Together these used 2.0 vCPU-hours."]}}